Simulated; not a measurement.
{"formula": "Hf4C2SbTe", "space_group": "P-6m2", "property": "orbital make-up of the electronic states", "method": {"name": "r²SCAN, with Löwdin's projections of the states", "program": "our DFT code", "known_error": "In our tests on 61 crystals, our DFT code and VASP agreed within 0.05 eV on a centre and 1 point on a share nine times in ten, but another choice of orbitals often changes a share by 10 to 60% of itself, and typically moves a centre by 0.1 eV, or by 0.3 for an early metal's d and 0.7 for a metal's p."}, "notes": ["Our DFT code projects the states on free atoms' orbitals, made orthogonal by Löwdin's method, and our own script averages over energy, so counts and shares are approximate.", "A shell's centre is the mean energy of the middle 80% of its filled states, over all its element's atoms, and its marks are the means around their 10% and 90% points. Its count includes its share of the bonds, so a formally empty shell has one too.", "Energies are from the Fermi level, and states are counted down to −17 eV. A shell may have gaps between its marks, so its centre is a mean and needn't be a level. Weight in a distant band can pull a mark far out, and the centre too.", "Densities of states are of both spins, and are converged to about 5%, except beside narrow peaks and in dips. Those at the Fermi level are averaged over about 0.1 eV, so beside a steep edge they take in its tail.", "The rest of the states lies in shells that aren't named, such as most elements' outer s, or in no orbital, as between the atoms. Most metals' empty p shells aren't projected on, so their neighbours' counts and shares take in part of that weight.", "These states are calculated without spin–orbit coupling, which would split Hf 5d, Sb 5p and Te 5p."], "values": {"filled_shells": {"Hf 5d": {"electrons_per_atom": 3.0, "centre_eV": null, "lower_mark_eV": null, "upper_mark_eV": -0.6}, "C 2p": {"electrons_per_atom": 3.4, "centre_eV": -3.73, "lower_mark_eV": -5.5, "upper_mark_eV": -2.7}, "Sb 5s": {"electrons_per_atom": 1.5, "centre_eV": -9.9, "lower_mark_eV": -11.6, "upper_mark_eV": -6.1}, "Sb 5p": {"electrons_per_atom": 3.6, "centre_eV": -3.32, "lower_mark_eV": -6.2, "upper_mark_eV": -0.6}, "Te 5s": {"electrons_per_atom": 1.6, "centre_eV": -12.7, "lower_mark_eV": -14.0, "upper_mark_eV": -9.2}, "Te 5p": {"electrons_per_atom": 4.3, "centre_eV": -4.37, "lower_mark_eV": -6.7, "upper_mark_eV": -1.5}}, "states_at_the_fermi_level_per_eV_per_atom": 0.3, "mean_states_per_eV_per_atom_in_ranges_from_the_fermi_level": {"−1.5 to 0 eV": 0.36, "−0.3 to 0 eV": 0.35, "0 to 0.3 eV": 0.25, "0 to 1.5 eV": 0.34}, "shares_at_the_fermi_level_percent": {"Hf 5d": 63, "Sb 5p": 25, "C 2p": 5, "Te 5p": 2, "Sb 5s": 1, "the rest": 3}, "states_at_the_fermi_level_per_eV_per_atom_of_its_element": {"Hf 5d": 0.38, "C 2p": 0.063, "Sb 5s": 0.014, "Sb 5p": 0.61, "Te 5s": 0.01, "Te 5p": 0.059}}, "structure": {"cell": {"a": 3.478, "c": 13.331}, "sites": [["Hf", "2g", 0, 0, 0.3398], ["Hf", "2h", "1/3", "2/3", 0.164], ["C", "2i", "2/3", "1/3", 0.252], ["Sb", "1a", 0, 0, 0], ["Te", "1d", "1/3", "2/3", 0.5]], "relaxed_in": "r²SCAN", "starting_structure": "a calculated one from the Open Quantum Materials Database"}, "ground_state": {"method": "r²SCAN", "program": "our DFT code", "energy_above_hull_meV_per_atom": 39, "magnetic_order": "none"}, "notes_on_the_results": {"notes": ["Part of Hf 5d lies far down, among the s bands, which pull its lower mark down to −9.3 eV, and can pull its centre too, which comes out at −3.41 eV, so neither is given as a value.", "Within 1.5 eV of the Fermi level the density of states, per eV and atom and averaged over about 0.1 eV, is highest (0.61) at the upper end of that range. Within 1.5 eV of the Fermi level it is lowest (0.25) at +0.20 eV."]}, "run_times": {"this_property": ["Our DFT code, r²SCAN single point with density of states (8 atoms, 432 k-points, 2,420-point k-mesh for the density of states): 72 s on 4 vCPUs (AMD EPYC)."]}}